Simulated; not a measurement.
{"formula": "LaPt2Si2", "space_group": "P4/nmm", "property": "surface energy and work function", "of": {"face": "(1 0 0)", "termination": "LaPt2Si2, with LaPt2Si2 at 2.16 Å beneath it as cut"}, "method": {"name": "r²SCAN on a slab", "program": "dft", "known_error": "In our r²SCAN tests, work functions were 0.2 eV too low on average and up to 0.7 (37 faces of 16 crystals), and five elements' mean surface energies within 21% of measurement; compounds' are untested."}, "notes": ["The surface stress is rough: in our test on one face of a metal, it went from 0.8 to 1.9 N/m with the mesh and the thickness.", "The cut breaks 14.1 La–Pt (3.28 to 3.32 Å), 14.1 La–Si (3.22 to 3.30 Å), 9.4 Pt–Si (2.46 to 2.50 Å) and 4.7 Pt–Pt (3.05 Å) bonds per nm², for the two new faces together.", "The slab is bare and stoichiometric. A learned potential (PET-OMat) chose its cut and starting positions, from which r²SCAN relaxed it. A reconstruction may have been missed, and no other thickness was tried.", "The values leave out spin–orbit coupling."], "values": {"surface_energy_J_per_m2": 1.27, "work_function_eV": 3.99, "tensile_surface_stress_averaged_over_directions_N_per_m": 2.3, "outer_atoms_move_out_from_slab_middle_A": {"La": -0.03, "Pt": {"least": -0.36, "greatest": -0.04}, "Si": {"least": -0.08, "greatest": 0.12}}}, "structure": {"origin_choice": 2, "cell": {"a": 4.311, "c": 9.848}, "sites": [["La", "2c", 0.25, 0.25, 0.2565], ["Pt", "2a", 0.75, 0.25, 0], ["Pt", "2c", 0.25, 0.25, 0.6198], ["Si", "2b", 0.75, 0.25, 0.5], ["Si", "2c", 0.25, 0.25, 0.8718]], "relaxed_in": "r²SCAN", "starting_structure": "a calculated one from the Materials Project", "slab": {"atoms": 30, "thickness_A": 12.9, "surface_cell": {"a": 4.31, "b": 9.85, "gamma": 90.0}}}, "ground_state": {"method": "r²SCAN", "program": "dft", "energy_above_hull_meV_per_atom": 0, "magnetic_order": "none"}, "run_times": {"this_property": ["The learned potential PET-OMat, first guess at the structure, which DFT may not use (10 atoms): 7 s on 4 vCPUs (AMD EPYC).", "The learned potential PET-OMat, screening and relaxations of candidate slabs, 4 runs (at most 112 atoms): from 37 s (1 face) to 3.1 min (13 faces) on 16 vCPUs, summing to 5.6 min.", "r²SCAN relaxation in a fixed cell, 6 runs (cell with vacuum): from 20 s (20 atoms, 81 k-points, 4 steps) to 2.2 min (60 atoms, 20 k-points, 5 steps) on 16 vCPUs (AMD EPYC), summing to 6.5 min.", "r²SCAN single point, 9 runs: from 9 s (10 atoms, 1,183 k-points) to 2.1 min (60 atoms, 42 k-points, cell with vacuum) on 16 vCPUs (AMD EPYC), summing to 6.6 min.", "r²SCAN single point, 2 runs (10 atoms): 47 s (1,248 k-points) and 87 s (1,326 k-points) on 4 vCPUs (Intel Xeon).", "Together these used 5.1 vCPU-hours.", "These runs were for 6 cuts of its faces together."]}}